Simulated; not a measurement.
{"formula": "CaGa2P2", "space_group": "P6_3/mmc", "property": "Seebeck coefficient against doping and temperature", "of": {"carriers": "holes"}, "method": {"name": "Boltzmann equation at a constant relaxation time, on r²SCAN's bands with spin–orbit coupling", "program": "The DFT code and BoltzTraP2 26.3.1", "known_error": "In our tests on 18 doped crystals with gaps under 1 eV in r²SCAN, it missed 76 measured coefficients by 24 μV/K in the median, and nine in ten by under 100. Our checks add no k-points between the lines that a note describes, so a value can occasionally be off by several times what they show, above all where many bands cross near an edge, as in a supercell."}, "notes": ["Each mass is that of one parabolic band with as many holes and the same conductivity or Seebeck coefficient. Those are of the holes alone, and count the undoped crystal's own among them.", "The values without an axis are for grains of all orientations side by side.", "While one sign of carrier conducts, the coefficient depends on how the relaxation time changes with energy, and not on its length. The second set of values has scattering in proportion to the density of states, which in doped crystals missed measurements by more, nearly always falling short, and sometimes had the wrong sign.", "The highest power factor is sought among the dopings of 10¹⁷ to 10²¹ per cm³ that give the coefficient the carriers' own sign, and leave the Fermi level within 0.5 eV of the gap.", "Doping only moves the Fermi level in the static crystal's bands, which is crude at 10²¹ per cm³. Phonon drag and polarons are left out, and whether the crystal can be so doped or so heated isn't calculated."], "caution": "Some of these results are doubtful; see the notes after them.", "values": {"net_doping_per_cm3": [1e+18, 1e+19, 1e+20, 1e+21], "seebeck_coefficient_microvolt_per_K": {"300 K": [306, 131, 39, null], "600 K": [298, 210, 76, null], "900 K": [42, 205, 108, null]}, "seebeck_coefficient_with_scattering_by_density_of_states_microvolt_per_K": {"300 K": [256, 88, 15, null], "600 K": [324, 155, 32, null], "900 K": [250, 191, 52, null]}, "seebeck_coefficient_by_axis_microvolt_per_K": {"a": {"300 K": [308, 133, 40, null], "600 K": [175, 212, 78, null], "900 K": [-175, 133, 113, null]}, "c": {"300 K": [306, 130, 39, null], "600 K": [373, 209, 74, null], "900 K": [278, 248, 106, null]}}, "conductivity_over_relaxation_time_1e18_per_ohm_m_s": {"300 K": [0.14, 1.4, 10, null], "600 K": [0.16, 1.2, 9.9, null], "900 K": [0.7, 1.3, 9.4, null]}, "conductivity_over_relaxation_time_by_axis_1e18_per_ohm_m_s": {"a": {"300 K": [0.071, 0.68, 5.3, null], "600 K": [0.092, 0.63, 5.2, null], "900 K": [0.55, 0.74, 5.0, null]}, "c": {"300 K": [0.29, 2.7, 20, null], "600 K": [0.3, 2.5, 19, null], "900 K": [1.0, 2.5, 18, null]}}, "undoped_seebeck_coefficient_microvolt_per_K": {"300 K": 152, "600 K": 31, "900 K": -4}, "undoped_seebeck_coefficient_with_scattering_by_density_of_states_microvolt_per_K": {"300 K": 737, "600 K": 375, "900 K": 254}, "undoped_seebeck_coefficient_by_axis_microvolt_per_K": {"a": {"300 K": -335, "600 K": -257, "900 K": -225}, "c": {"300 K": 726, "600 K": 383, "900 K": 273}}, "undoped_conductivity_over_relaxation_time_1e18_per_ohm_m_s": {"300 K": 0.0004, "600 K": 0.089, "900 K": 0.67}, "undoped_conductivity_over_relaxation_time_by_axis_1e18_per_ohm_m_s": {"a": {"300 K": 0.00033, "600 K": 0.074, "900 K": 0.56}, "c": {"300 K": 0.00055, "600 K": 0.12, "900 K": 0.9}}, "undoped_carriers_of_each_sign_per_cm3": {"300 K": 1800000000000000.0, "600 K": 4.3e+17, "900 K": 3.6e+18}, "fermi_level_below_the_valence_band_top_eV": {"300 K": [-0.02, 0.06, 0.28, null], "600 K": [-0.1, 0.03, 0.26, null], "900 K": [-0.11, -0.02, 0.24, null]}, "conductivity_mass_in_electron_masses": {"300 K": [0.2, 0.21, 0.28, null], "600 K": [0.22, 0.23, 0.29, null], "900 K": [0.24, 0.25, 0.3, null]}, "seebeck_mass_in_electron_masses": {"300 K": [0.23, 0.23, 0.28, null], "600 K": [0.24, 0.24, 0.28, null], "900 K": [0.26, 0.26, 0.29, null]}, "highest_power_factor_over_relaxation_time_1e10_W_per_m_K2_s": {"300 K": 2.3, "600 K": 6.3, "900 K": 11}, "doping_at_that_power_factor_per_cm3": {"300 K": 9e+18, "600 K": 3e+19, "900 K": 7e+19}, "seebeck_coefficient_at_that_power_factor_microvolt_per_K": {"300 K": 138, "600 K": 134, "900 K": 129}, "gap_of_these_bands_eV": 0.45}, "structure": {"cell": {"a": 3.84, "c": 16.398}, "sites": [["Ca", "2a", 0, 0, 0], ["Ga", "4f", "1/3", "2/3", 0.1754], ["P", "4f", "1/3", "2/3", 0.6155]], "relaxed_in": "r²SCAN", "starting_structure": "a calculated one from the Materials Project"}, "ground_state": {"method": "r²SCAN", "program": "dft", "energy_above_hull_meV_per_atom": 0, "magnetic_order": "none"}, "notes_on_the_results": {"notes": ["The undoped crystal's own electrons and holes change the coefficient by 10 μV/K or more up to 10¹⁸ per cm³ at 600 K and up to 10¹⁹ at 900 K, and the second set's often at heavier doping and lower temperature too. Those values hang on the gap, and on giving electrons and holes the same relaxation time. r²SCAN usually makes a gap too narrow. HSE06 gives these bands a gap of 0.76 eV.", "The bands have a gap of 0.45 eV, against a gap of 0.45 eV without spin–orbit coupling.", "The sums count the calculated bands' states within 1.2 eV of the band edges, with BoltzTraP2's limit on the Fermi function's argument (fd._FD_XMAX) set to 60. For the second set, our script finds the mean squared velocity at each energy in bins of 0.005 meV, on up to eight randomly shifted k-meshes.", "BoltzTraP2 interpolated the bands from 251 k-points that symmetry leaves distinct, and misses further points near the edges by about 5 meV. The crystal's lattice planes lie up to 16.4 Å apart, so each k-point near a band edge was put on a line of 12 across the zone, at right angles to those planes. As a check, the sums were repeated with lines of half as many, and with a Fourier series that is smoother from one line to the next, each time with other random shifts. That changes the given tables of Seebeck coefficients and conductivities by 5% or less, with a coefficient's size taken as at least 86 μV/K and at most 500.", "The undoped values hang on the gap, and the coefficient above all on the assumption that electrons and holes have the same relaxation time. At 900 K the two sets disagree even in its sign, so the bands alone don't settle it. At 300 K they hold only for a perfect crystal, since a real one's defects can outnumber so few carriers.", "A null Seebeck coefficient at one doping is where the Fermi level would lie over 0.5 eV beyond the gap, which wasn't calculated.", "The remaining notes are on the crystal's structure and ground state.", "In r²SCAN, a gap as narrow as this crystal's is often half the real one, or less."]}, "run_times": {"this_property": ["r²SCAN+SOC single point with band energies, 3 runs (10 atoms, 128 k-points): from 14 s (bands at 28 k-points) to 26 s (bands at 88 k-points) on 16 vCPUs (AMD EPYC), summing to 60 s.", "r²SCAN+SOC single point with band energies (10 atoms, 128 k-points, bands at 106 k-points): 97 s on 4 vCPUs (Intel Xeon).", "BoltzTraP2, band interpolation and Boltzmann transport, 3 runs (10 atoms, 7 bands): from 15 s to 17 s (both of those: 251 irreducible k-points) on 4 vCPUs (AMD EPYC), summing to 48 s.", "Together these used 26 vCPU-minutes."]}}